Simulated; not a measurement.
{"formula": "TaVO4", "space_group": "Cmmm", "property": "phonon spectrum", "method": {"name": "harmonic phonons by finite displacements in r²SCAN+U", "program": "Our DFT code for the forces and phonopy 4.13 for the interpolation, with our own scripts for the force constants and sums", "known_error": "In our tests of r²SCAN, 11 of 136 crystals with a measured structure had an imaginary mode, and in 7 crystals whose lowest mode was at 20i to 73i cm⁻¹, VASP's lay within 9 cm⁻¹ of it."}, "notes": ["The force constants are from frozen waves at 12 distinct wavevectors, on a superlattice that is at least 11 Å across.", "Its magnetic state has less symmetry than its space group, as has any distortion that comes with it, which can split modes, and where it makes two kinds of one named point, the softer is listed.", "The LO–TO splitting is from Born charges and ε∞ found by perturbation theory in our DFT code with PBEsol+U, on the crystal as relaxed in PBEsol+U, with a U of 2.4 eV on V, so the longitudinal modes and the highest frequency are less sure than the rest.", "The zone's boundary is listed only where a wave doubles the cell.", "The dispersion's lines are in the reciprocal axes of the conventional cell, and run from Γ up to the wave that doubles the primitive cell. A point with * is interpolated, which is least sure for the lowest branches, and can make a real mode imaginary. At ζ = 0 the longitudinal modes have their shift for that direction. The moments make some equivalent directions unlike. Each line is only one of those, and its indices don't say which.", "A negative frequency is an imaginary one.", "Wavevectors q are in the reciprocal axes of the conventional cell.", "The values leave out spin–orbit coupling.", "The remaining notes are on the crystal's structure and ground state.", "In our tests on oxides, the gap in r²SCAN with a U missed measured ones by 0.5 eV on average, and was about as often too wide as too narrow.", "r²SCAN+U can choose the wrong magnetic order, or give one to a crystal that really has none.", "With a U, an order of the d orbitals can distort a crystal far more than it really does."], "caution": "Some of these results are doubtful; see the notes after them.", "structure": {"cell": {"a": 6.534, "b": 6.668, "c": 3.062}, "sites": [["Ta", "2a", 0, 0, 0], ["V", "2c", 0.5, 0, 0.5], ["O", "4g", 0.3003, 0, 0], ["O", "4j", 0, 0.193, 0.5]], "relaxed_in": "r²SCAN+U (U = 1 eV on V)", "starting_structure": "a calculated one from the Materials Project"}, "values": {"has_imaginary_modes": true, "most_imaginary_frequency_cm-1": -33, "most_imaginary_at": "q = (1, 0, 1/2)", "highest_frequency_cm-1": 819, "optical_frequencies_at_gamma_cm-1": [76, 146, 255, 272, 306, 322, 352, 377, 423, 433, 480, 521, 522, 629, 818], "frequencies_at_zone_boundary_cm-1": {"q = (1, 0, 1/2)": [-33, 160, 163, 177, 185, 281, 284, 293, 305, 307, 379, 416, 466, 481, 541, 552, 657, 776], "q = (1/2, 1/2, 1/2)": [21, 112, 181, 228, 231, 255, 295, 310, 337, 378, 380, 410, 442, 505, 583, 602, 626, 747], "q = (0, 0, 1/2)": [23, 151, 221, 244, 268, 279, 301, 311, 329, 373, 394, 407, 431, 446, 540, 605, 631, 769], "q = (1, 0, 0)": [38, 77, 84, 158, 231, 266, 270, 303, 341, 364, 368, 399, 419, 509, 519, 527, 763, 812], "q = (1/2, 1/2, 0)": [43, 133, 160, 175, 189, 232, 260, 298, 304, 367, 392, 425, 431, 482, 527, 632, 768, 807]}, "dispersion_cm-1": {"(ζ, 0, 0)": {"ζ = 0": [0, 0, 0, 76, 146, 272, 306, 319, 352, 375, 377, 423, 433, 480, 521, 629, 758, 818], "ζ = 1/4*": [18, 42, 103, 111, 158, 272, 279, 314, 341, 376, 399, 415, 425, 485, 525, 619, 773, 819], "ζ = 1/2*": [-28, 72, 156, 173, 189, 239, 285, 294, 323, 387, 391, 398, 430, 496, 530, 584, 796, 810], "ζ = 3/4*": [18, 84, 125, 169, 219, 272, 275, 282, 327, 374, 379, 397, 427, 508, 529, 536, 781, 810], "ζ = 1": [38, 77, 84, 158, 231, 266, 270, 303, 341, 364, 368, 399, 419, 509, 519, 527, 763, 812]}, "(0, ζ, 0)": {"ζ = 0": [0, 0, 0, 76, 146, 259, 274, 306, 343, 377, 395, 423, 433, 521, 522, 629, 685, 818], "ζ = 1/4*": [27, 38, 71, 79, 163, 256, 268, 308, 341, 375, 393, 421, 429, 520, 524, 605, 710, 816], "ζ = 1/2*": [52, 58, 94, 141, 199, 219, 281, 310, 336, 372, 389, 413, 423, 517, 528, 566, 743, 811], "ζ = 3/4*": [48, 70, 124, 140, 217, 237, 287, 305, 336, 369, 376, 403, 419, 513, 528, 530, 759, 811], "ζ = 1": [38, 77, 84, 158, 231, 266, 270, 303, 341, 364, 368, 399, 419, 509, 519, 527, 763, 812]}, "(0, 0, ζ)": {"ζ = 0": [0, 0, 0, 146, 159, 255, 272, 322, 352, 377, 423, 433, 480, 521, 522, 629, 648, 818], "ζ = 1/8*": [51, 54, 102, 163, 199, 248, 265, 316, 341, 392, 416, 455, 482, 507, 513, 625, 652, 808], "ζ = 1/4*": [70, 102, 180, 207, 247, 252, 276, 289, 324, 395, 418, 449, 476, 478, 520, 615, 653, 790], "ζ = 3/8*": [55, 135, 229, 242, 254, 261, 278, 304, 338, 365, 414, 431, 439, 453, 536, 609, 639, 776], "ζ = 1/2": [23, 151, 221, 244, 268, 279, 301, 311, 329, 373, 394, 407, 431, 446, 540, 605, 631, 769]}}, "density_of_states": {"bin_width_cm-1": 50, "percent_of_modes": [2, 5, 7, 6, 8, 14, 10, 8, 10, 8, 6, 3, 4, 2, 2, 5, 1], "percent_imaginary": 0.1}, "mean_frequency_cm-1": null, "zero_point_energy_meV_per_atom": null, "vibrational_entropy_J_per_K_mol_atoms": null, "isochoric_heat_capacity_J_per_K_mol_atoms": null}, "ground_state": {"method": "r²SCAN+U", "program": "our DFT code", "energy_above_hull_meV_per_atom": 39, "magnetic_order": "antiferromagnetic"}, "notes_on_the_results": {"notes": ["There are imaginary modes at 1 of the 12 wavevectors that were calculated. The lowest calculated mode is 33i cm⁻¹ at q = (1, 0, 1/2). It has 90% of its kinetic energy on Ta, and moves the atoms mostly along b. Ta moves furthest. So the crystal would distort at 0 K, unless zero-point motion prevents it. Heat can make such a structure stable, which harmonic phonons can't show.", "The optical frequencies at Γ are without the shift of the longitudinal modes, which takes none above the highest.", "The sums over the modes don't count as values, since they need every mode to be real. With every imaginary mode, which is 0.1% of all, taken as a real one of the same size, the sums over the zone give a mean frequency of 370 cm⁻¹, a zero-point energy of 68.8 meV per atom, and at 298 K an entropy of 18.4 and a heat capacity of 18.8 J/(K·mol of atoms).", "The forces are those of its calculated antiferromagnetic order at 0 K.", "Its d or f orbitals are ordered, and how its modes split depends on which of their states the search found.", "The remaining notes are on the crystal's structure and ground state.", "The crystal's relaxation began in space group C2/m with 24 atoms in the primitive cell, and ended within 0.03 Å of the higher symmetry of space group Cmmm.", "The crystal lies 39 meV per atom above another structure of this formula, one from the Materials Project in space group I4_1md."]}, "run_times": {"this_property": ["Our DFT code, r²SCAN+U single point, 133 runs (spin-polarised): from 39 s (48 atoms, 54 k-points) to 13 min (96 atoms, 3×3×3 k-mesh) on 16 vCPUs, summing to 8.7 h.", "Our DFT code, PBEsol+U single point, 4 runs (48 atoms, spin-polarised): from 13 s (16 k-points) to 2.2 min (96 k-points) on 16 vCPUs (Intel Xeon), summing to 4.2 min.", "Our DFT code, PBEsol+U single point (12 atoms, 270 k-points, spin-polarised): 35 s on 4 vCPUs (Intel Xeon).", "Our DFT code, PBEsol+U search for the lowest filling of the orbitals (48 atoms, 8 k-points, spin-polarised, light settings): 7.4 min on 16 vCPUs (Intel Xeon).", "Our DFT code, PBEsol+U relaxation (48 atoms, 48 k-points, spin-polarised, 5 steps): 66 s on 16 vCPUs (Intel Xeon).", "Our DFT code, PBEsol+U single point with band energies, 2 runs (12 atoms, 270 k-points, spin-polarised): 7 s (bands at 32 k-points) and 10 s (bands at 223 k-points) on 16 vCPUs (Intel Xeon).", "Our DFT code, PBEsol+U DFPT permittivity and Born charges with their ground state (12 atoms, 160 k-points, further k-points of its own for the field's response, spin-polarised): 52 s on 16 vCPUs (Intel Xeon).", "phonopy, phonon spectrum and thermal properties from given force constants (6 atoms): 3 s on 4 vCPUs (Intel Xeon).", "phonopy, phonon density of states from given force constants (6 atoms): 2 s on 4 vCPUs (Intel Xeon).", "phonopy, phonon dispersion from given force constants (6 atoms): 2 s on 4 vCPUs (Intel Xeon).", "Together these used 143 vCPU-hours."]}}